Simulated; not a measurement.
{"formula": "Ag2BeSnS4", "space_group": "I-4", "property": "electronic permittivity and Born charges", "method": {"name": "HSE06 perturbation theory, with the ions held, on the structure from r²SCAN", "program": "dft", "known_error": "In our tests of HSE06 on 19 crystals without moments, the electronic permittivity was typically 2% from the measured one, and at worst 35% too low."}, "notes": ["Those differ slightly, which adds to the error of any difference between the runs, and can by itself fail a check.", "The indices and the reflectance, at normal incidence, hold well below the gap and above the vibrations, and the polarisability is by Clausius and Mossotti's relation. A single permittivity is a mean over directions, and the single index and the reflectance follow from the mean electronic permittivity. The principal indices are listed lowest first, and the birefringence is their spread.", "Tensors have x along a and y in the plane of a and b, and a Born tensor is that of the atom at its site's listed position, with a row for each direction of the field. An element's sites are numbered in the structure's order.", "The structure's stability wasn't tested in HSE06.", "The values leave out spin–orbit coupling.", "The remaining notes are on the crystal's structure and ground state.", "r²SCAN puts Cu's and Ag's filled d levels too high, so such a compound's gap is typically 0.6 to 1.1 eV too narrow, and can close."], "caution": "Some of these results are doubtful; see the notes after them.", "structure": {"cell": {"a": 5.734, "c": 10.32}, "sites": [["Ag", "2a", 0, 0, 0], ["Ag", "2c", 0, 0.5, 0.25], ["Be", "2b", 0, 0, 0.5], ["Sn", "2d", 0, 0.5, 0.75], ["S", "8g", 0.2079, 0.2273, 0.6133]], "relaxed_in": "r²SCAN", "starting_structure": "a calculated one from the Alexandria database"}, "values": {"electronic_permittivity": 6.07, "refractive_index": 2.46, "principal_refractive_indices": [2.44, 2.476, 2.476], "birefringence": 0.036, "reflectance_below_the_gap": 0.179, "electronic_polarisability_Å3_per_formula_unit": 25.5, "electronic_permittivity_tensor": [[6.13, 0, 0], [0, 6.13, 0], [0, 0, 5.95]], "born_charges_e": [{"site": "Ag1", "mean": 1.08, "tensor": [[1.17, 0.02, 0], [-0.02, 1.17, 0], [0, 0, 0.91]]}, {"site": "Ag2", "mean": 1.09, "tensor": [[1.18, 0.08, 0], [-0.08, 1.18, 0], [0, 0, 0.91]]}, {"site": "Be", "mean": 1.87, "tensor": [[1.85, -0.47, 0], [0.47, 1.85, 0], [0, 0, 1.91]]}, {"site": "Sn", "mean": 3.23, "tensor": [[3.16, -0.08, 0], [0.08, 3.16, 0], [0, 0, 3.36]]}, {"site": "S", "mean": -1.82, "tensor": [[-1.71, 0.09, -0.08], [-0.13, -1.96, -0.59], [-0.15, -0.45, -1.77]]}]}, "ground_state": {"method": "r²SCAN", "program": "dft", "energy_above_hull_meV_per_atom": 2, "magnetic_order": "none"}, "notes_on_the_results": {"notes": ["The field's k-mesh was a little too coarse. So HSE06's response is corrected by two thirds of the change that r²SCAN shows from that mesh to a converged one, since HSE06's electronic permittivity changed by about that share in our tests. Uncorrected, the mean electronic permittivity is 5.94.", "Where the gap without exact exchange is narrow or closed, as it is here, HSE06's electronic permittivity can be far off."]}, "run_times": {"this_property": ["HSE06 single point (8 atoms, 4×4×4 k-mesh): 13 s on 16 vCPUs (AMD EPYC).", "HSE06 DFPT permittivity and Born charges with their ground state (8 atoms, 4×4×4 k-mesh): 6.8 min on 16 vCPUs (AMD EPYC).", "r²SCAN DFPT permittivity and Born charges with their ground state (8 atoms, 4×4×4 k-mesh): 1.8 min on 4 vCPUs (AMD EPYC).", "r²SCAN DFPT permittivity and Born charges with their ground state (8 atoms, 128 k-points, 128-point k-mesh for the density and further k-points of its own for the field's response): 26 s on 16 vCPUs (AMD EPYC).", "Together these used 2.1 vCPU-hours."]}}